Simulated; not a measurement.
{"formula": "CeO2", "space_group": "Fm-3m", "property": "the gap and the moments in a hybrid functional", "method": {"name": "a hybrid functional, starting from the crystal as relaxed in r²SCAN", "program": "dft", "settings": {"hybrid": "r2SCAN0"}, "run_in": "r²SCAN0", "as_run": ["The DFT code calculated the crystal as relaxed in r²SCAN, with no atom moved, in r²SCAN0, which has 25% exact exchange at every range, with the rest of exchange and correlation from r²SCAN."], "in_general": "Bands and any moments are made self-consistent in the hybrid from the ground state's magnetic order, with atoms held and without spin–orbit coupling. The less a crystal screens, the more exact exchange it needs. In our tests against 125 nonmagnetic solids' measured gaps, HSE06 was mostly nearer where PBE0 gave under 5 eV, which averaged 0.5 too wide. PBE0 was nearer above. Beyond 6.5 eV both fell short. The DFT code gives the levels and the moments, and our own scripts find the band edges among them."}, "notes": ["The DFT code calculated the crystal as relaxed in r²SCAN, with no atom moved, in r²SCAN0, which has 25% exact exchange at every range, with the rest of exchange and correlation from r²SCAN."], "structure": {"cell": {"a": 5.438}, "sites": [["Ce", "4a", 0, 0, 0], ["O", "8c", 0.25, 0.25, 0.25]], "relaxed_in": "r²SCAN", "starting_structure": "a measured one from the Crystallography Open Database"}, "values": {"band_gap_by_r²SCAN0_in_eV": 4.55}, "notes_on_the_results": {"notes": ["Band gap (r²SCAN0): 4.55 eV, indirect, from a point near k = (0.53, 0.53, 0) to L. The least direct gap is 4.70 eV, at a point near k = (0.56, 0.56, 0). r²SCAN's own gap is 2.20 eV, and its least direct gap is 2.30 eV. Here k is in the reciprocal axes of the conventional cell."]}, "run_times": {"this_calculation": ["r²SCAN0 single point with band energies (3 atoms, 6×6×6 k-mesh, bands at 4 k-points): 9 s on 16 vCPUs (Intel Xeon)."]}}